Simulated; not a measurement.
{"formula": "Ti5C4N", "space_group": "R-3m", "property": "surface energy and work function", "of": {"face": "(1 0 -1 1)", "terminations": ["half a plane of Ti, with N at 0.26 Å beneath it as cut", "half a plane of Ti, with C at 0.26 Å, Ti at 0.52 Å, C at 0.79 Å, Ti at 1.05 Å, C at 1.32 Å, Ti at 1.58 Å and C at 1.84 Å beneath it as cut"]}, "method": {"name": "r²SCAN on a slab", "program": "dft", "known_error": "In our r²SCAN tests, work functions were 0.2 eV too low on average and up to 0.7 (37 faces of 16 crystals), and five elements' mean surface energies within 21% of measurement; compounds' are untested."}, "notes": ["The surface stress is rough: in our test on one face of a metal, it went from 0.8 to 1.9 N/m with the mesh and the thickness.", "The cut leaves half of one plane on each side, and a face that ends in a whole plane can have very different values.", "The cut breaks 47.4 Ti–Ti (3.03 to 3.08 Å), 26.3 Ti–C (2.12 to 2.19 Å) and 7.9 Ti–N (2.17 Å) bonds per nm², for the two new faces together.", "The slab's two sides differ, so its energy and stress are their means, and any pair of numbers is in the order of the terminations.", "The slab is bare and stoichiometric. A learned potential (PET-OMat) chose its cut and starting positions, from which r²SCAN relaxed it, with its middle held. A reconstruction may have been missed, and no other thickness was tried."], "caution": "The crystal's structure or ground state is in some doubt; see the notes after the results.", "structure": {"cell": {"a": 3.049, "c": 37.266}, "sites": [["Ti", "3a", 0, 0, 0], ["Ti", "6c", 0, 0, 0.2006], ["Ti", "6c", 0, 0, 0.3996], ["C", "6c", 0, 0, 0.1011], ["C", "6c", 0, 0, 0.2997], ["N", "3b", 0, 0, 0.5]], "relaxed_in": "r²SCAN", "starting_structure": "a calculated one, made by putting other elements into a structure from the Materials Project or the Crystallography Open Database and relaxing it with the learned potential PET-OMat", "slab": {"atoms": 80, "thickness_A": 10.5, "surface_cell": {"a": 6.1, "b": 12.55, "gamma": 97.0}}}, "values": {"mean_surface_energy_J_per_m2": 3.76, "work_function_eV": [3.3, 3.66], "mean_tensile_surface_stress_averaged_over_directions_N_per_m": -0.6, "outer_atoms_move_out_from_slab_middle_A": [{"Ti": -0.15}, {"Ti": -0.12}]}, "ground_state": {"method": "r²SCAN", "program": "dft", "energy_above_hull_meV_per_atom": 8, "magnetic_order": "none"}, "notes_on_the_results": {"notes": ["Another cut of this face gives 4.03 J/m², as the mean of its two sides.", "Another cut of this face gives 3.8 J/m², as the mean of its two sides.", "Another cut of this face gives 3.84 J/m².", "The remaining notes are on the crystal's structure and ground state.", "The crystal lies 8 meV per atom above another structure of this formula, one from Alexandria in space group Immm."]}, "run_times": {"this_property": ["The learned potential PET-OMat, first guess at the structure, which DFT may not use (10 atoms): 11 s on 4 vCPUs (Intel Xeon).", "The learned potential PET-OMat, screening and relaxations of candidate slabs, 3 runs (at most 112 atoms): from 29 s (1 face) to 2.0 min (14 faces) on 16 vCPUs, summing to 3.7 min.", "r²SCAN relaxation in a fixed cell, 6 runs (cell with vacuum): from 14 s (20 atoms, 84 k-points, 5 steps) to 3.3 min (80 atoms, 18 k-points, 6 steps) on 16 vCPUs, summing to 8.9 min.", "r²SCAN single point, 2 runs: 84 s (50 atoms, 72 k-points, cell with vacuum) and 97 s (10 atoms, 2,232 k-points) on 4 vCPUs.", "r²SCAN single point, 8 runs: from 10 s (20 atoms, 198 k-points, cell with vacuum) to 3.0 min (80 atoms, 45 k-points, cell with vacuum) on 16 vCPUs (AMD EPYC), summing to 11 min.", "Together these used 6.6 vCPU-hours.", "These runs were for 6 cuts of its faces together."]}}